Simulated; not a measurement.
{"material": "amorphous Ge₂₉Sb₂₀Te₅₁", "family": "infrared chalcogenide glasses", "design": {"base": "Te", "second": "Ge", "second_percent": 29, "third": "Sb", "third_percent": 20, "fourth": null, "fourth_percent": 0}, "nominal_atomic_percent": {"Ge": 29.0, "Sb": 20.0, "Te": 51.0}, "method": "One cell of this glass, which learned potentials quenched from the melt and DFT then relaxed. One cell's values scatter about the glass's. The melts were cooled under a load, which was chosen to bring six trial glasses near their measured densities. So fast a quench leaves more disorder than a real glass has, and the composition may really crystallise or unmix. VASP then calculated the cells in r²SCAN+rVV10 at one k-point, without spin. A cell counts as relaxed if no force is over 0.15 eV/Å. A learned potential proposes how the ions follow a strain or a field, and directions in which it slides are pinned. That can leave one cell's modulus a fifth too high. The moduli are Voigt's averages, an upper bound. Neighbours are counted within 0.4 Å of the sum of their covalent radii but not across four-membered rings, and their means are over the atoms. The mean bond length averages each kind of bond's median. The formation energy is from the elements' crystals and molecules, whose runs had their own cutoff and k-meshes, with no correction. The electrons' responses are plain r²SCAN's. The spectrum is of independent electrons on a finer mesh, with the empty bands raised by HSE06's shift. Tauc's line is fitted where α is 100,000 to 400,000 per cm. The index is at 1550 nm, from that spectrum alone. The index leaves out the defects' absorption, below the Tauc gap or under 0.25 eV in r²SCAN. A nearly gapless cell's index can be a fifth from the others'.", "check_against_measurements": {"summary": "Against measurements on chalcogenide films and glasses, this method's mean error, and its root-mean-square error in a change, were: density 3% low and 4% (32 cases, and 1 with no value); Young's modulus 14% low and 20% (32 cases); index 7% high and 11% (18 cases); dielectric constant κ 4% high and 24% (8 cases, and 2 with no value); Tauc gap 22% low and 29% (27 cases). Over amorphous materials of all sorts, they were 1% high and 2% for 50 bond lengths, and 1% high and 13% for 53 coordination numbers. Between like materials the Tauc gap did no better than predicting no change. There were too few cases to judge dielectric constant κ. No formation energy or thermal conductivity was compared.", "properties": {"density": {"bar": "met", "least_change_taken_as_resolved": "10%"}, "Young's modulus": {"bar": "missed, with an error in a change of 20%, against a bar of 13% and 44% for predicting no change", "least_change_taken_as_resolved": "22%"}, "refractive index": {"bar": "missed, with an error in a change of 11%, against a bar of 3.5% and 22% for predicting no change", "least_change_taken_as_resolved": "13%"}, "mean bond length": {"bar": "missed, with an error in a change of 2.7% among films, against a bar of 2% and 22% for predicting no change", "least_change_taken_as_resolved": "4%"}, "mean coordination number": {"bar": "missed, with an error in a change of 13% (15% among films), against a bar of 10% and 69% for predicting no change", "least_change_taken_as_resolved": "17%"}}, "failed": {"Tauc gap, between like materials": "an error in a change of 29%, against a bar of 9% and 24% for predicting no change"}}, "atoms_in_the_cell": {"Ge": 29, "Sb": 20, "Te": 51}, "density_g_per_cm3": 5.597, "youngs_modulus_gpa": 21.553, "mean_coordination": 2.86, "mean_bond_length_angstrom": 2.792, "formation_energy_ev_per_atom": 0.065, "bulk_modulus_gpa": 20.055, "shear_modulus_gpa": 8.159, "failures": [], "structure_from_the_learned_potential": {"cubic_cell_side_angstrom": 14.738, "positions_angstrom": {"Ge": [[9.112, 12.71, 12.224], [2.434, 12.095, 10.332], [11.897, 0.527, 0.889], [12.031, 5.379, 3.295], [5.941, 8.434, 10.168], [3.951, 14.374, 13.412], [2.51, 11.515, 14.67], [7.975, 13.993, 9.011], [5.59, 2.168, 6.055], [13.614, 8.545, 7.196], [14.67, 2.313, 13.008], [13.789, 14.661, 9.653], [7.258, 6.018, 7.431], [6.162, 11.492, 0.605], [12.361, 3.195, 2.057], [4.191, 4.162, 9.079], [3.781, 1.866, 2.433], [4.418, 8.694, 1.513], [4.754, 9.498, 5.352], [13.494, 11.582, 14.294], [1.867, 6.418, 8.838], [14.075, 12.766, 2.849], [8.703, 0.063, 5.445], [2.653, 8.313, 12.344], [7.6, 4.869, 10.078], [4.301, 1.933, 12.405], [7.616, 4.657, 12.664], [3.059, 0.934, 8.584], [2.815, 10.227, 6.731]], "Sb": [[12.127, 2.04, 6.298], [7.666, 7.14, 13.85], [11.739, 5.706, 13.378], [12.353, 5.528, 10.49], [11.239, 5.709, 5.888], [10.774, 1.761, 11.312], [3.948, 5.196, 14.632], [14.171, 12.425, 5.719], [14.393, 9.159, 9.789], [9.937, 3.491, 13.532], [9.262, 1.326, 0.693], [11.149, 0.077, 4.407], [11.99, 8.906, 2.553], [10.419, 9.484, 12.57], [8.357, 8.07, 4.15], [1.352, 13.947, 14.089], [2.12, 13.827, 4.64], [11.646, 12.072, 11.899], [11.188, 11.68, 8.993], [5.621, 12.025, 4.824]], "Te": [[2.762, 9.148, 9.065], [4.949, 4.828, 6.624], [6.207, 6.573, 1.525], [14.465, 6.097, 7.08], [0.481, 10.693, 1.595], [0.635, 0.181, 1.923], [9.95, 2.628, 3.186], [10.958, 8.542, 5.66], [11.744, 12.58, 1.548], [8.412, 7.358, 10.488], [8.166, 12.57, 6.685], [14.11, 4.614, 14.356], [3.642, 7.672, 3.915], [0.568, 6.679, 11.214], [12.528, 0.152, 13.071], [11.586, 8.533, 10.005], [13.881, 3.095, 4.269], [8.26, 0.392, 12.306], [6.757, 8.686, 6.877], [2.391, 3.699, 12.478], [3.161, 12.783, 7.234], [8.287, 2.127, 6.95], [3.571, 12.185, 2.892], [0.582, 9.686, 5.389], [8.775, 11.447, 14.461], [11.412, 12.047, 5.654], [13.583, 2.852, 10.57], [8.451, 5.377, 5.048], [6.221, 2.749, 3.454], [5.369, 1.866, 9.943], [7.064, 0.025, 3.363], [8.072, 11.466, 10.189], [1.784, 3.346, 8.62], [4.634, 6.053, 10.86], [10.107, 4.052, 9.336], [2.778, 1.799, 4.925], [14.464, 0.692, 7.139], [1.137, 10.681, 12.425], [5.911, 14.214, 0.344], [2.207, 7.597, 0.194], [6.091, 2.976, 14.076], [1.629, 0.001, 10.713], [14.016, 7.052, 2.965], [10.036, 6.977, 1.92], [10.703, 14.533, 8.824], [12.653, 9.001, 14.265], [4.745, 12.593, 11.696], [5.658, 8.89, 12.867], [2.632, 4.288, 2.19], [14.082, 11.991, 8.785], [7.674, 11.501, 2.967]]}}, "structure_relaxed_by_dft": {"cubic_cell_side_angstrom": 14.855, "positions_angstrom": {"Ge": [[9.098, 12.786, 12.321], [2.526, 12.207, 10.469], [11.99, 0.533, 0.706], [12.096, 5.394, 3.221], [5.91, 8.354, 10.238], [4.022, 14.537, 13.536], [2.584, 11.649, 0.012], [8.03, 14.098, 9.123], [5.657, 2.216, 6.16], [13.638, 8.584, 7.339], [14.705, 2.346, 13.06], [13.883, 14.781, 9.568], [7.459, 6.038, 7.468], [6.181, 11.641, 0.647], [12.435, 3.19, 1.961], [4.332, 4.191, 9.186], [3.859, 1.907, 2.422], [4.442, 8.807, 1.665], [4.816, 9.472, 5.441], [13.589, 11.657, 14.372], [1.768, 6.426, 9.047], [14.136, 13.054, 2.876], [8.811, 0.061, 5.491], [2.763, 8.363, 12.547], [7.581, 4.816, 10.217], [4.363, 2.01, 12.618], [7.665, 4.714, 12.833], [3.156, 0.859, 8.802], [2.808, 10.239, 6.775]], "Sb": [[12.308, 2.121, 6.265], [7.729, 7.246, 13.926], [11.88, 5.724, 13.484], [12.405, 5.546, 10.548], [11.277, 5.752, 5.806], [10.864, 1.794, 11.442], [3.959, 5.319, 14.786], [14.336, 12.441, 5.86], [14.426, 9.237, 9.965], [10.002, 3.531, 13.699], [9.307, 1.274, 0.626], [11.284, 0.111, 4.421], [12.26, 8.929, 2.38], [10.495, 9.489, 12.715], [8.475, 8.148, 4.087], [1.458, 14.074, 14.254], [2.018, 13.985, 4.624], [11.641, 12.157, 11.946], [11.209, 11.84, 8.958], [5.64, 12.035, 4.917]], "Te": [[2.633, 9.136, 9.137], [5.076, 4.911, 6.74], [6.216, 6.615, 1.46], [14.6, 6.142, 7.276], [0.437, 10.949, 1.581], [0.736, 0.294, 1.911], [10.028, 2.574, 3.119], [11.0, 8.595, 5.6], [11.82, 12.766, 1.477], [8.393, 7.337, 10.572], [8.282, 12.692, 6.789], [14.232, 4.636, 14.461], [3.714, 7.606, 4.016], [0.427, 6.843, 11.374], [12.684, 14.821, 13.018], [11.582, 8.75, 10.129], [13.986, 3.225, 4.216], [8.339, 0.408, 12.318], [6.857, 8.709, 6.956], [2.314, 3.609, 12.584], [3.137, 12.826, 7.249], [8.396, 2.138, 6.996], [3.584, 12.282, 2.971], [0.502, 9.697, 5.47], [8.796, 11.546, 14.576], [11.56, 12.131, 5.708], [13.691, 2.972, 10.633], [8.537, 5.428, 4.975], [6.288, 2.713, 3.537], [5.454, 1.907, 10.137], [7.117, 14.83, 3.454], [8.11, 11.555, 10.244], [1.986, 3.296, 8.5], [4.629, 6.027, 11.048], [10.117, 4.044, 9.526], [2.843, 1.795, 4.926], [14.656, 0.741, 7.119], [1.271, 10.775, 12.584], [5.994, 14.384, 0.347], [2.252, 7.758, 0.308], [6.115, 3.106, 14.335], [1.548, 14.767, 10.806], [14.178, 6.988, 2.988], [10.138, 7.138, 1.845], [10.792, 14.693, 8.945], [12.858, 9.025, 14.255], [4.829, 12.86, 11.721], [5.655, 8.975, 12.916], [2.69, 4.338, 2.221], [14.135, 12.126, 8.867], [7.674, 11.58, 3.008]]}}, "run_times": ["melt and quench on a learned NEP in LAMMPS, and an anneal on PET-MAD-S 1.6, 6 runs (100 atoms): 747 to 1,086 s each on 4 vCPUs (Intel Xeon).", "r²SCAN+rVV10 relaxation in VASP, 5 runs (100 atoms): 525 to 1,167 s each on 16 vCPUs (AMD EPYC).", "r²SCAN response to a field in VASP, 2 runs (100 atoms): 7,409 to 8,590 s each on 16 vCPUs (AMD EPYC).", "r²SCAN+rVV10 force constants in VASP (100 atoms): 563 s on 16 vCPUs (Intel Xeon).", "r²SCAN+rVV10 elastic constants in VASP, 5 runs (100 atoms): 952 to 1,470 s each on 16 vCPUs (AMD EPYC, Intel Xeon).", "HSE06 levels in VASP, 3 runs (100 atoms): 236 to 276 s each on 16 vCPUs (AMD EPYC, Intel Xeon).", "r²SCAN optical spectrum in VASP, 3 runs (100 atoms): 386 to 801 s each on 16 vCPUs (AMD EPYC, Intel Xeon).", "r²SCAN response to a field in VASP, with no result: 125 s on 16 vCPUs (AMD EPYC)."]}